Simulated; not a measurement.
{"material": "amorphous La₀.₈Zr₀.₂O₀.₉₇N₀.₄₂ on GaN", "family": "amorphous insulators on GaN and silicon carbide", "design": {"channel": "GaN", "host": "La", "guest": "Zr", "share": 0.2, "nitrogen": 0.3}, "what": "one cell of amorphous La₀.₈Zr₀.₂O₀.₉₇N₀.₄₂", "formula": "La32Zr8N16O40", "method": "Quenched from the melt with the learned potential PET-MAD, which also gave the vibrations, and relaxed with its cell in r²SCAN (our DFT code). The gap with vibrations is from one snapshot, so its difference from the gap at rest is noisy. A gap is at Γ. It passes over one filled level for every 20 anions, and up to as many empty ones that are spread over fewer than ten atoms. The optical permittivity is from r²SCAN in VASP.", "check_against_measurements": {"summary": "Barriers for holes were compared with 18 photoemission values from three groups, mostly of simple oxides on GaN. A change of insulator within one group's values was 0.63 eV off, against 1.03 eV for predicting no change, but among the metal oxides alone it was hardly better than predicting no change. Barriers for electrons failed the same check (1.6 eV off, no better than no change), and oxynitrides, the interface's own dipole and the other properties are unchecked.", "properties": {"barrier for holes": {"bar": "missed, with an error in a change of 0.63 eV, where 0.5 was allowed and predicting no change gives 1.03", "least_change_taken_as_resolved": "0.65 eV"}}, "failed": {"barrier for electrons": "an error in a change of 1.63 eV, against a bar of 0.50 and 1.60 for predicting no change"}}, "known_limit": "Against 12 measured cases on GaN and SiC, ten of this method's conduction edges were within about 0.8 eV, as often high as low. MgO's was about 3 eV too low, and that of an oxide of Al and Ti 1.5 eV too high. So a change in the barrier for electrons between insulators was no better than predicting none.", "caveats": ["By our own rule, a cell is partly crystallised if its cations' strongest Bragg peak is over half a perfect crystal's. Glassy ones have 0.15 to 0.4 of it, and some lie between.", "The hybrid's gaps of these glasses can miss those of real films by about 2 eV either way. Silica's is 9.9 eV against a measured 8.9 (Afanas'ev and Stesmans, 2000), and MgO's barriers on GaN are 2.3 eV for holes and 0.1 for electrons, against a measured 1.2 and 2.8 (Supardan and colleagues, 2019)."], "quench_ps": 13.8, "partly_crystallised": false, "density_g_cm3": 6.005, "optical_permittivity_zz": 5.214, "gap_ev": {"r2scan": 2.496, "hse06": 3.245, "dielectric_dependent_pbe0": 3.558, "dielectric_dependent_pbe0_with_vibrations": 3.338}, "cations": {"La": {"anions_around": 6.312, "median_bond_angstrom": 2.501}, "Zr": {"anions_around": 5.25, "median_bond_angstrom": 2.099}}, "largest_force_left_ev_angstrom": 0.143, "structure_from_learned_potential": {"lattice_angstrom": [[11.97, 0.0, 0.0], [0.0, 11.97, 0.0], [0.0, 0.0, 11.97]], "sites_fractional": [["O", 0.444, 0.2449, 0.3305], ["N", 0.1618, 0.3318, 0.7471], ["La", 0.0088, 0.4172, 0.2698], ["La", 0.4743, 0.6455, 0.3594], ["O", 0.446, 0.4656, 0.4658], ["Zr", 0.2567, 0.8802, 0.5421], ["Zr", 0.0411, 0.8686, 0.2374], ["O", 0.1433, 0.6032, 0.93], ["La", 0.8739, 0.054, 0.7379], ["La", 0.4601, 0.1448, 0.1471], ["O", 0.3918, 0.1944, 0.6794], ["La", 0.9993, 0.2613, 0.891], ["O", 0.1433, 0.2855, 0.2346], ["La", 0.7982, 0.2281, 0.3844], ["Zr", 0.4921, 0.7953, 0.0472], ["O", 0.5408, 0.9616, 0.5969], ["La", 0.4661, 0.1071, 0.4905], ["O", 0.9981, 0.5082, 0.457], ["N", 0.049, 0.8175, 0.8654], ["O", 0.5886, 0.3059, 0.0869], ["La", 0.3272, 0.3873, 0.616], ["N", 0.9065, 0.8598, 0.1233], ["Zr", 0.475, 0.4312, 0.0779], ["La", 0.7637, 0.8583, 0.9598], ["La", 0.8047, 0.5368, 0.4832], ["N", 0.4154, 0.7264, 0.1892], ["La", 0.6869, 0.188, 0.947], ["O", 0.8193, 0.3543, 0.5315], ["N", 0.1637, 0.8112, 0.1307], ["O", 0.5065, 0.1259, 0.9346], ["Zr", 0.6285, 0.9517, 0.2373], ["O", 0.1275, 0.361, 0.9958], ["La", 0.9692, 0.9227, 0.4858], ["La", 0.6832, 0.2868, 0.6667], ["La", 0.2974, 0.3811, 0.3021], ["Zr", 0.2028, 0.224, 0.081], ["O", 0.2541, 0.1414, 0.9333], ["La", 0.1386, 0.1353, 0.3732], ["N", 0.7419, 0.9248, 0.3562], ["O", 0.9874, 0.0284, 0.2974], ["La", 0.7498, 0.4274, 0.1298], ["La", 0.8018, 0.7326, 0.2522], ["La", 0.9313, 0.7319, 0.7206], ["La", 0.468, 0.5747, 0.8281], ["O", 0.1591, 0.9038, 0.3772], ["N", 0.9693, 0.759, 0.3513], ["O", 0.8838, 0.5586, 0.1812], ["N", 0.115, 0.7875, 0.5876], ["O", 0.3437, 0.7689, 0.4438], ["O", 0.5997, 0.5369, 0.005], ["N", 0.2995, 0.9206, 0.711], ["N", 0.3617, 0.4665, 0.9487], ["O", 0.5778, 0.8458, 0.8957], ["N", 0.6145, 0.2443, 0.4861], ["La", 0.0138, 0.3257, 0.5822], ["La", 0.9917, 0.6937, 0.0132], ["O", 0.4911, 0.9994, 0.3217], ["N", 0.8324, 0.6844, 0.8973], ["La", 0.13, 0.9754, 0.9601], ["O", 0.3705, 0.727, 0.9451], ["N", 0.5625, 0.3997, 0.7822], ["N", 0.3525, 0.3043, 0.1118], ["O", 0.0507, 0.083, 0.8149], ["Zr", 0.2084, 0.4625, 0.8643], ["Zr", 0.5527, 0.3618, 0.3841], ["O", 0.0457, 0.1332, 0.0481], ["O", 0.6534, 0.8157, 0.1302], ["O", 0.9829, 0.2674, 0.3987], ["O", 0.8115, 0.3592, 0.9485], ["O", 0.4525, 0.9434, 0.1], ["O", 0.6767, 0.1158, 0.7621], ["O", 0.6764, 0.0826, 0.1472], ["O", 0.1834, 0.5406, 0.2687], ["O", 0.0354, 0.0995, 0.5646], ["O", 0.8859, 0.2518, 0.7263], ["La", 0.7427, 0.5149, 0.8483], ["La", 0.675, 0.8497, 0.5261], ["O", 0.8573, 0.2796, 0.2002], ["O", 0.829, 0.0517, 0.9409], ["N", 0.8391, 0.8815, 0.6317], ["La", 0.8846, 0.0811, 0.14], ["O", 0.2593, 0.0865, 0.1901], ["La", 0.3208, 0.8986, 0.253], ["La", 0.2187, 0.7466, 0.786], ["La", 0.4916, 0.983, 0.7822], ["La", 0.4043, 0.2656, 0.8626], ["N", 0.2961, 0.5502, 0.7346], ["O", 0.8062, 0.5735, 0.6677], ["O", 0.2118, 0.3164, 0.4785], ["O", 0.2749, 0.0503, 0.5024], ["La", 0.1204, 0.6607, 0.4262], ["O", 0.4712, 0.4792, 0.2409], ["O", 0.707, 0.41, 0.3311], ["La", 0.2612, 0.6397, 0.0991], ["La", 0.2013, 0.1112, 0.6919], ["O", 0.6649, 0.6768, 0.4114]]}, "structure_after_r2scan": {"lattice_angstrom": [[12.123, -0.447, 0.09], [-0.447, 11.163, -0.039], [0.09, -0.039, 12.359]], "sites_fractional": [["O", 0.5607, 0.2354, 0.2863], ["N", 0.2178, 0.3177, 0.7579], ["La", 0.9873, 0.4095, 0.2783], ["La", 0.4897, 0.6774, 0.3356], ["O", 0.4446, 0.4864, 0.4202], ["Zr", 0.2665, 0.8655, 0.5434], ["Zr", 0.0256, 0.843, 0.2387], ["O", 0.0668, 0.5573, 0.8303], ["La", 0.8902, 0.0403, 0.7492], ["La", 0.4417, 0.1638, 0.1255], ["O", 0.4109, 0.1826, 0.6912], ["La", 0.9909, 0.2898, 0.8986], ["O", 0.1384, 0.2839, 0.2419], ["La", 0.7863, 0.2047, 0.3938], ["Zr", 0.4759, 0.7899, 0.0379], ["O", 0.5513, 0.9873, 0.5747], ["La", 0.4622, 0.1083, 0.4617], ["O", 0.996, 0.4943, 0.4728], ["N", 0.0483, 0.8166, 0.8767], ["O", 0.5642, 0.352, 0.0238], ["La", 0.3776, 0.3936, 0.6068], ["N", 0.8971, 0.8251, 0.1258], ["Zr", 0.4709, 0.4929, 0.0784], ["La", 0.7458, 0.832, 0.9782], ["La", 0.8117, 0.5423, 0.5048], ["N", 0.405, 0.6618, 0.1572], ["La", 0.684, 0.1555, 0.9397], ["O", 0.8176, 0.3277, 0.5443], ["N", 0.1553, 0.8044, 0.1381], ["O", 0.4969, 0.1217, 0.9215], ["Zr", 0.6185, 0.9612, 0.236], ["O", 0.1293, 0.4172, 0.0078], ["La", 0.9792, 0.9066, 0.4981], ["La", 0.6728, 0.2946, 0.6659], ["La", 0.2865, 0.4108, 0.3189], ["Zr", 0.1941, 0.2813, 0.0868], ["O", 0.2716, 0.148, 0.0163], ["La", 0.1462, 0.1284, 0.3784], ["N", 0.7401, 0.9893, 0.3501], ["O", 0.0073, 0.0181, 0.2706], ["La", 0.7265, 0.3778, 0.1417], ["La", 0.782, 0.6856, 0.2465], ["La", 0.9279, 0.7018, 0.7362], ["La", 0.4682, 0.6201, 0.8143], ["O", 0.1502, 0.8844, 0.3751], ["N", 0.9432, 0.727, 0.3586], ["O", 0.87, 0.5289, 0.1544], ["N", 0.1154, 0.7866, 0.5929], ["O", 0.3227, 0.7421, 0.4304], ["O", 0.5721, 0.6258, 0.9878], ["N", 0.3146, 0.9097, 0.6994], ["N", 0.3599, 0.4906, 0.9388], ["O", 0.5676, 0.8555, 0.902], ["N", 0.5652, 0.2965, 0.5101], ["La", 0.0094, 0.315, 0.5812], ["La", 0.9815, 0.6634, 0.0035], ["O", 0.5008, 0.9105, 0.3497], ["N", 0.8252, 0.6725, 0.9018], ["La", 0.1136, 0.9848, 0.9767], ["O", 0.3422, 0.7551, 0.9471], ["N", 0.5459, 0.4299, 0.7647], ["N", 0.3479, 0.361, 0.1466], ["O", 0.0674, 0.0961, 0.8291], ["Zr", 0.2162, 0.4743, 0.8313], ["Zr", 0.5766, 0.3892, 0.369], ["O", 0.0399, 0.1708, 0.05], ["O", 0.6376, 0.8047, 0.1604], ["O", 0.9775, 0.2451, 0.406], ["O", 0.8038, 0.3392, 0.9574], ["O", 0.4577, 0.9422, 0.1276], ["O", 0.6883, 0.1072, 0.7579], ["O", 0.6723, 0.0868, 0.1225], ["O", 0.1574, 0.5408, 0.2653], ["O", 0.0407, 0.0952, 0.5801], ["O", 0.9077, 0.2491, 0.738], ["La", 0.7114, 0.4998, 0.8716], ["La", 0.6819, 0.873, 0.506], ["O", 0.85, 0.2579, 0.2178], ["O", 0.836, 0.0297, 0.9422], ["N", 0.8437, 0.8613, 0.6276], ["La", 0.8836, 0.0711, 0.1424], ["O", 0.3242, 0.0973, 0.2786], ["La", 0.3097, 0.8886, 0.2601], ["La", 0.2063, 0.7547, 0.7819], ["La", 0.4941, 0.9957, 0.7595], ["La", 0.4175, 0.2917, 0.864], ["N", 0.3107, 0.5688, 0.7158], ["O", 0.7945, 0.5314, 0.6913], ["O", 0.2374, 0.3062, 0.4832], ["O", 0.2761, 0.0421, 0.5059], ["La", 0.1175, 0.6555, 0.4245], ["O", 0.5816, 0.5056, 0.2203], ["O", 0.7456, 0.4247, 0.3523], ["La", 0.2322, 0.6195, 0.0858], ["La", 0.2102, 0.1127, 0.6887], ["O", 0.6675, 0.6788, 0.4206]]}, "run_times": ["r²SCAN and HSE06 on the channel's crystal in our DFT code (4 atoms): 11 s on 16 vCPUs (Intel Xeon).", "melt, quench and vibrations of the glass with PET-MAD, 6 runs (96 atoms): 1,643 to 3,954 s each on 4 vCPUs (AMD EPYC).", "r²SCAN relaxation of the glass in our DFT code, 6 runs (96 atoms): 347 to 2,919 s each on 16 vCPUs (AMD EPYC, Intel Xeon).", "levels of the glass in our DFT code, once with HSE06 and twice with dielectric-dependent PBE0, 6 runs (96 atoms): 234 to 746 s each on 16 vCPUs (AMD EPYC, Intel Xeon).", "melt and quench of the insulator on the channel with PET-MAD, 10 runs (274 atoms): 564 to 1,805 s each on 16 vCPUs (AMD EPYC, Intel Xeon).", "r²SCAN relaxation of the stack in our DFT code, 10 runs (364 atoms): 614 to 1,422 s each on 16 vCPUs (AMD EPYC, Intel Xeon)."]}